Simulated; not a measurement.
{"formula": "K4CrO4", "space_group": "P-1", "property": "magnetic ground state among collinear orders", "method": {"name": "r²SCAN+U (U = 1 eV on Cr)", "program": "dft", "known_error": "On oxides and halides with a U in our tests, it told rightly whether a magnet has a net moment or is an antiferromagnet in 158 of 184, missed measured ordered moments by 0.3 μB on average, and gave an order to 10 of 11 that really have none. Its competing phases and elements may have used any of our builds. Put on one zero, their energies agreed within 0.13 meV per atom in nine of ten, but about one magnetic run in fifty ended in another state."}, "notes": ["The moments are spins alone, and a site's is that within a sphere whose radius is about 0.4 of its atom's shortest bond.", "In our tests on oxides, the gap in r²SCAN with a U missed measured ones by 0.5 eV on average, and was about as often too wide as too narrow."], "caution": "Some of these results are doubtful; see the notes after them.", "values": {"magnetic_order": "ferromagnetic", "kind_of_order_is_decided_in_this_method": false, "net_moment_μB_per_formula_unit": 2.0, "magnetisation_T": 0.14, "site_moments_μB": {"Cr": 1.52}, "list_of_orders": [{"order": "spins opposed in all of the Cr–Cr pairs at 5.40 Å, none at 5.47 Å and none at 5.62 Å", "energy_meV_per_magnetic_atom": -0.2}, {"order": "spins opposed in all of the Cr–Cr pairs at 5.40 Å, all at 5.47 Å and all at 5.62 Å", "energy_meV_per_magnetic_atom": -0.2}, {"order": "spins opposed in all of the Cr–Cr pairs at 5.40 Å, none at 5.47 Å and all at 5.62 Å", "energy_meV_per_magnetic_atom": -0.2}, {"order": "spins opposed in all of the Cr–Cr pairs at 5.40 Å, all at 5.47 Å and none at 5.62 Å", "energy_meV_per_magnetic_atom": -0.1}, {"order": "parallel spins", "energy_meV_per_magnetic_atom": 0}]}, "structure": {"cell": {"a": 6.324, "b": 6.435, "c": 9.236, "alpha": 72.75, "beta": 80.39, "gamma": 67}, "sites": [["K", "2i", 0.2189, 0.4629, 0.1249], ["K", "2i", 0.2449, 0.9247, 0.3472], ["K", "2i", 0.2512, 0.2719, 0.5397], ["K", "2i", 0.2789, 0.0038, 0.9418], ["Cr", "2i", 0.2649, 0.6562, 0.747], ["O", "2i", 0.0459, 0.7898, 0.8772], ["O", "2i", 0.1061, 0.6736, 0.5989], ["O", "2i", 0.4341, 0.3628, 0.8378], ["O", "2i", 0.4418, 0.8292, 0.6864]], "relaxed_in": "r²SCAN+U (U = 1 eV on Cr)", "starting_structure": "a calculated one from the Materials Project"}, "ground_state": {"method": "r²SCAN+U", "program": "dft", "energy_above_hull_meV_per_atom": 0}, "notes_on_the_results": {"notes": ["By their coarse meshes of k-points, the list's energies can be several meV off.", "The lowest orders that were compared lie within 1 meV per magnetic atom of each other, so in this method the crystal would order only below about 10 K, if at all, unless other pairs of spins couple more strongly.", "The magnetic order is undecided, since the lowest states are too close to rank with confidence. One of them has opposed spins and no net moment, and the values are for another.", "This is the lowest state found from 17 collinear starts. The list's distances and energies, per Cr, are from rougher runs with fewer k-points, on the structure relaxed from parallel spins. The differences below zero are too small for those runs to tell, and the lowest had no final run. In the rougher runs, an opposed order at 0.0 meV per Cr has a gap in r²SCAN+U that is 0.09 eV wider than parallel spins'. The list leaves out further states, from 0.0 up.", "The electrons with a U may settle in several states, and this is the lowest that a search found in this cell."]}}